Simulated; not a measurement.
{"formula": "AgC4PN4F2", "space_group": "Pbcm", "property": "band gap under pressure", "method": {"name": "r²SCAN, from cells of slightly less and more volume with the shape and atoms relaxed, at 0 K", "program": "dft", "known_error": "In our tests of r²SCAN on nine mostly stiff crystals without moments, the gap's dE/d ln V was on average 1.0 eV from the measured one and its dE/dP 7 meV per GPa, though a soft crystal's error per GPa can be many times that."}, "notes": ["The remaining notes are on the crystal's structure and ground state.", "r²SCAN puts Cu's and Ag's filled d levels too high, so such a compound's gap is typically 0.6 to 1.1 eV too narrow, and can close."], "values": {"gap_slope_with_pressure_meV_per_GPa": null, "gap_slope_with_log_volume_eV": null, "least_direct_gap_slope_with_log_volume_eV": null, "hydrostatic_bulk_modulus_GPa": null}, "structure": {"cell": {"a": 5.868, "b": 18.685, "c": 7.889}, "sites": [["Ag", "4d", 0.1156, 0.1462, 0.25], ["C", "4d", 0.3267, 0.9782, 0.25], ["C", "4d", 0.4271, 0.2962, 0.25], ["C", "8e", 0.2452, 0.6396, 0.5862], ["P", "4d", 0.4532, 0.8876, 0.25], ["N", "4d", 0.2466, 0.0344, 0.25], ["N", "4d", 0.351, 0.2393, 0.25], ["N", "8e", 0.1197, 0.6546, 0.0205], ["F", "8e", 0.3717, 0.0891, 0.6042]], "relaxed_in": "r²SCAN", "starting_structure": "a calculated one from the Materials Cloud three-dimensional crystals database, as copied in the data set Massive Atomic Diversity"}, "ground_state": {"method": "r²SCAN", "program": "dft", "energy_above_hull_meV_per_atom": 572, "band_gap_eV": 4.06, "magnetic_order": "none"}, "notes_on_the_results": {"notes": ["Under pressure the structure rearranges, with atoms moving by up to 0.23 Å, so the numbers that follow may be far off, and don't count as results. With 2% less and more volume (steps of 0.02 in ln V), and the shape and atoms relaxed, the pressure changes by +0.08 and −0.22 GPa, which is a bulk modulus of 7.6 GPa. Each 1% of volume changes a by 1.20%, b by 0.19% and c by −0.39%. The r²SCAN gap changes by −8 meV when squeezed and by +12 meV when stretched, so dE/d ln V is 0.48 eV and dE/dP is −63.5 meV per GPa. The least direct gap changes by −9 meV when squeezed and by +16 meV when stretched, so its dE/d ln V is 0.65 eV and its dE/dP is −85.7 meV per GPa."]}, "run_times": {"this_property": ["r²SCAN relaxation in a fixed cell, 8 runs (48 atoms, 48 k-points): from 39 s (1 step) to 1.9 min (6 steps) on 16 vCPUs (Intel Xeon), summing to 11 min.", "r²SCAN single point with band energies, 3 runs (48 atoms, 12 k-points, bands at 31 k-points): 25 to 36 s each on 16 vCPUs (Intel Xeon), summing to 89 s.", "Together these used 3.4 vCPU-hours."]}}